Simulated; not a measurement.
{"formula": "BiSnSbO6", "space_group": "P312", "property": "point defect", "of": {"defect": "Nb on Sn's site"}, "method": {"name": "r²SCAN supercell at one k-point, searched from several starting structures in PBEsol, relaxed in VASP, given its energies by single points in our DFT code, corrected for its size, and set against HSE06's band edges", "program": "VASP 6.6.1 for the supercells' structures, with our DFT code for their energies, our DFT code for the band edges and the permittivity, and pydefect 0.10.1 for the correction", "known_error": "Twenty donors' levels were 0.15 eV from measured ones on average, but the seven deeper than 0.1 eV were 0.4 off and the worst 1.4; formation energies were 0.5 eV off for Schottky and Frenkel pairs, nearly all in halides, and a like calculation of neutral oxygen vacancies was 0.8 eV off. All those tests but the oxygen vacancies' had VASP's energies for the supercells, and not our DFT code's. The cells weren't relaxed again in our DFT code, which would usually change the energies only slightly. A capture's relaxation and emission peak are more sensitive to that."}, "notes": ["Charges from +1 to −3 were calculated, in a supercell of 72 atoms whose images lie 9.9 Å apart. There, at one mean-value k-point, away from Γ, VASP relaxed 17 defect structures with PBEsol, and then, with r²SCAN, the best at each charge that the defect held. A relaxation stops, often at its first step in the second functional, once it is predicted to gain under 4 meV more in the first or 8 meV in the second, and that gain is counted. One that runs out of steps may have up to 50 meV left. The size correction (after Kumagai and Oba) uses a static permittivity of 23 to 25 by axis.", "Where Nb has a partly filled d or f shell, its levels are less sure, since r²SCAN misplaces such a shell.", "The remaining notes are on the crystal's structure and ground state.", "With spin–orbit coupling a gap in r²SCAN is usually too narrow, so it needn't be nearer the real one than the gap without."], "caution": "Some of these results are doubtful; see the notes after them.", "values": {"host_band_gap_eV": 3.45, "stable_charges": [1, 0, -1], "further_charges_may_be_stable": true, "transition_levels": [{"charges": "+1/0", "above_valence_band_eV": 2.58, "below_conduction_band_eV": 0.87, "kind": "electron localised at the defect"}, {"charges": "0/-1", "above_valence_band_eV": null, "below_conduction_band_eV": null}], "formation_energy_with_fermi_level_at_valence_band_top_eV": {"+1": -1.55, "0": 1.02, "-1": 4.18}, "formation_energy_with_fermi_level_in_mid_gap_eV": 0.17, "growth_for_these_energies": {"favours_the_defect": "most", "chemical_potentials_from_elements_at_0_K_eV": {"Nb": -5.91, "Sn": -2.25}, "in_equilibrium_with": ["the phases into which the crystal would decompose, in its place", "solid SnO₂ from the Materials Project", "solid BiSbO₄ from the Materials Project", "solid BiNbO₄ from the Materials Project", "solid NbSbO₄ from the Materials Project"]}, "unpaired_electrons": {"+1": 0, "0": 1, "-1": 0}, "capture_of_a_carrier": {"charge_before": 0, "captures": "hole", "zero_phonon_line_eV": 2.58, "relaxation_energy_eV": 0.8, "mean_phonon_energy_meV": 68, "huang_rhys_factor": 11.7, "classical_barrier_to_nonradiative_capture_eV": 0.99, "emission_peak_if_radiative_eV": 1.78, "emission_width_at_300_K_eV": 0.59}}, "structure": {"cell": {"a": 5.357, "c": 4.965}, "sites": [["Bi", "1a", 0, 0, 0], ["Sn", "1d", "1/3", "2/3", 0.5], ["Sb", "1f", "2/3", "1/3", 0.5], ["O", "6l", 0.3697, 0.01, 0.2791]], "relaxed_in": "r²SCAN", "starting_structure": "a calculated one, made by putting other elements into a structure from the Materials Project or the Crystallography Open Database and relaxing it with the learned potential PET-OMat"}, "ground_state": {"method": "r²SCAN", "program": "our DFT code", "energy_above_hull_meV_per_atom": 30, "magnetic_order": "none"}, "notes_on_the_results": {"notes": ["Aligned by the mean electrostatic potential, HSE06's valence-band top lies 0.48 eV below r²SCAN's, and its conduction-band bottom 0.21 eV above r²SCAN's, whose gap is 2.76 eV with the supercell's settings. These values leave out spin–orbit coupling, which narrows the ground state's gap by 0.39 eV. Unless it is said below, a deep level stays put while those edges move, so its depth changes by that edge's shift.", "The formation energies and levels are from single points in our DFT code with r²SCAN, at the same k-point, on the structures that VASP relaxed: the perfect cell's and the defect's at charges of +1, 0, −1, −2 and −3, and also as the trapped electron distorts it. The elements' energies are our DFT code's too, as the chemical potentials are. The structures, the spins, the orbitals that decide which states count and the relaxation that follows a capture are VASP's. So are r²SCAN's own gap and band edges above.", "At the level (+1/0) the electron is localised on a single Nb (one with 6 O neighbours). Its energy is taken from the orbital that it fills, in the distorted cell with that orbital empty, since r²SCAN would spread it out, and moves with the conduction-band bottom from r²SCAN to HSE06. The level (0/−1) isn't settled, since if the localised electron comes out too deep, it comes out too near the conduction band. The crossing (+1/−1) doesn't depend on that, and lies 2.87 eV above the valence-band top.", "At a charge of +1, it has 6 O at 2.02 Å, where Sn had 6 O at 2.07 Å. At a charge of −1, it has 6 O at 1.89 to 2.15 Å, where Sn had 6 O at 2.07 Å. At a charge of −3, it has 6 O at 1.89 to 2.15 Å, where Sn had 6 O at 2.07 Å. At a charge of 0 the defect has the localised electron. 75% of its orbital is on one Nb. The Nb's 6 bonds to O, of 2.02 Å, lengthen by between 0.00 and 0.12 Å.", "These energies put the crystal 30 meV per atom above its competing phases of other formulas, which is within the functional's error, so it is taken as level with them, which narrows the chemical potentials' range or fixes them.", "At a charge of 0 the defect can capture a hole from the valence-band top, which frees 2.58 eV. The atoms then move, by 2.0 amu^½ Å in mass-weighted distance, and give 0.80 eV to phonons, so the emission peaks at 1.78 eV. Of that relaxation, 0.35 eV is the correction for the cell's size, mostly for the ions' polarisation beyond it. The motion and its forces are only those within the cell. By the forces that set off that motion, the phonons' mean energy is 68 meV, and so the Huang–Rhys factor is 12. That makes the band 0.55 eV wide at half its height in the cold, and 0.59 eV at 300 K. The two states' parabolas cross 0.99 eV up, which is the classical barrier to capture without light. Any error in HSE06's gap passes into these energies. Stiff modes rule the phonons' mean energy, so the Huang–Rhys factor is a lower bound. This isn't the light of a transition within Nb's own d or f shells, which wasn't calculated. In our tests in GaN, this method's emission peaks were 0.15 to 0.9 eV too low.", "At a charge of −3, but for the move of the conduction-band bottom to HSE06's, electrons are bound hardly more deeply than in the perfect crystal, if at all, and may lie on the host. So that charge isn't counted. Whether a charge more negative than −1 is stable isn't known, since that turns on an energy that this method can't give.", "These numbers aren't settled, and are only for information. With the Fermi level at the valence-band top, the formation energy came out at 7.76 eV at a charge of −2 and 10.94 eV at −3. Counted from the valence-band top, the runs put the level (0/−1) at 3.16 eV and the level (−1/−3) at 3.38 eV.", "O₂ is taken as no richer than at 1000 K and 1 bar, and all else is at 0 K. With the Fermi level less than 1.55 eV above the valence-band top its energy is below zero, so it would form until it had pushed the Fermi level back.", "The charge 0 is stable by only 0.29 eV, which is within this method's error, so it may not be stable at all. Each charge's spin was chosen at a k-point that splits degenerate levels, and in PBEsol unless another came close there, so a higher one may be the true one. Only the nearest neighbours are listed, so longer bonds may be left out. In such a compound of Bi, HSE06's gap may be too wide as well as too narrow, and the levels' depths err with it. The edges' error also passes into the formation energies of charged states, and of those with a shallow or localised carrier.", "Another form of this crystal is 1 meV per atom lower, so this one may be unstable to a distortion that this supercell can't hold.", "The remaining notes are on the crystal's structure and ground state.", "Without spin–orbit coupling, a wide gap in r²SCAN of an oxide of Bi is typically within about 10% of the measured edge of absorption."]}, "run_times": {"this_property": ["Our DFT code, r²SCAN single point (9 atoms, 96 k-points): 7 s on 4 vCPUs (AMD EPYC).", "Our DFT code, HSE06 single point with band energies (9 atoms, 96 k-points, bands at 2 k-points): 46 s on 16 vCPUs (Intel Xeon).", "Our DFT code, r²SCAN single point with band energies (9 atoms, 150 k-points, bands at 4 k-points): 14 s on 4 vCPUs (Intel Xeon).", "Our DFT code, r²SCAN DFPT Γ-point phonons, permittivity and Born charges with their ground state (9 atoms, 96 k-points, further k-points of its own for the field's response): 39 s on 16 vCPUs (Intel Xeon).", "pydefect, finite-size charge corrections, 24 runs: 2 to 5 s each on 4 vCPUs (AMD EPYC), summing to 73 s.", "Our DFT code, r²SCAN single point, 7 runs (72 atoms, 1 k-point): from 16 s (charged cell) to 44 s (spin-polarised) on 4 vCPUs (Intel Xeon), summing to 3.1 min.", "Our DFT code, r²SCAN single point with band energies (9 atoms, 150 k-points, bands at 18 k-points): 10 s on 4 vCPUs (Intel Xeon).", "Its runs, timed or not, include those on the perfect crystal, and any on an element, but not those behind its hull of competing phases."]}}